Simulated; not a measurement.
{"formula": "Cs2AgNbS4", "space_group": "Fddd", "property": "electronic permittivity and Born charges", "method": {"name": "HSE06 perturbation theory, with the ions held, on the structure from r²SCAN+rVV10", "program": "dft", "known_error": "In our tests of HSE06 on 19 crystals without moments, the electronic permittivity was typically 2% from the measured one, and at worst 35% too low."}, "notes": ["The indices and the reflectance, at normal incidence, hold well below the gap and above the vibrations, and the polarisability is by Clausius and Mossotti's relation. A single permittivity is a mean over directions, and the single index and the reflectance follow from the mean electronic permittivity. The principal indices are listed lowest first, and the birefringence is their spread.", "Tensors have x along a and y in the plane of a and b, and a Born tensor is that of the atom at its site's listed position, with a row for each direction of the field.", "The structure's stability wasn't tested in HSE06.", "The remaining notes are on the crystal's structure and ground state.", "r²SCAN+rVV10 puts Cu's and Ag's filled d levels too high, so such a compound's gap is typically 0.6 to 1.1 eV too narrow, and can close."], "structure": {"origin_choice": 2, "cell": {"a": 5.934, "b": 14.034, "c": 24.375}, "sites": [["Cs", "16g", 0.125, 0.125, 0.4453], ["Ag", "8a", 0.125, 0.125, 0.125], ["Nb", "8b", 0.125, 0.125, 0.625], ["S", "32h", 0.0924, 0.2786, 0.9297]], "relaxed_in": "r²SCAN+rVV10", "starting_structure": "a measured one from the Crystallography Open Database"}, "values": {"electronic_permittivity": 3.82, "refractive_index": 1.96, "principal_refractive_indices": [1.853, 1.897, 2.106], "birefringence": 0.252, "reflectance_below_the_gap": 0.104, "electronic_polarisability_Å3_per_formula_unit": 29.4, "electronic_permittivity_tensor": [[4.43, 0, 0], [0, 3.6, 0], [0, 0, 3.44]], "born_charges_e": [{"site": "Cs", "mean": 1.35, "tensor": [[1.22, 0.02, 0], [0.09, 1.43, 0], [0, 0, 1.41]]}, {"site": "Ag", "mean": 0.38, "tensor": [[0.31, 0, 0], [0, 0.42, 0], [0, 0, 0.41]]}, {"site": "Nb", "mean": 2.56, "tensor": [[3.73, 0, 0], [0, 2.23, 0], [0, 0, 1.72]]}, {"site": "S", "mean": -1.41, "tensor": [[-1.62, 0.81, -0.67], [0.43, -1.37, 0.68], [-0.29, 0.59, -1.24]]}]}, "ground_state": {"method": "r²SCAN+rVV10", "program": "dft", "energy_above_hull_meV_per_atom": 0, "magnetic_order": "none"}, "run_times": {"this_property": ["HSE06 single point (16 atoms, 12 k-points): 12 s on 16 vCPUs (AMD EPYC).", "HSE06 DFPT permittivity and Born charges with their ground state (16 atoms, 12 k-points, further k-points of its own for the field's response): 60 s on 32 vCPUs (Intel Xeon).", "Together these used 35 vCPU-minutes."]}}